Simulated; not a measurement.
{"formula": "Li3Pu2HfSe6", "space_group": "C2/m", "property": "Bader charges", "method": {"name": "r²SCAN, with Bader's analysis of the density", "program": "our DFT code", "known_error": "In our tests on over 100 crystals, our DFT code's and VASP's mean charges of an element differed by 0.01 e in the median, and by about 0.3 e at most, in perchlorates, where our DFT code's match a calculation with all the electrons."}, "notes": ["A Bader charge is not an oxidation state: in a salt it's usually smaller, and in an alloy it also counts how the atoms share the space.", "Our own script averages the atoms' charges, and gives any maximum of the density on a bond between two like atoms of a non-metal or metalloid to those atoms.", "Electrons between the atoms, as in an electride, count as an atom's unless the density has a maximum there.", "The values leave out spin–orbit coupling.", "The remaining notes are on the crystal's structure and ground state.", "A partly filled 5f shell has several states in r²SCAN, and a calculation can end in one that is up to 0.1 eV per atom above the lowest, with another gap and another ranking of the magnetic orders. In our tests, r²SCAN's volumes for metals with moments on plutonium ran from 6% too small to 10% too large.", "The ground state's moments on plutonium are the spins alone, without the orbital moments that spin–orbit coupling brings. The real moments on plutonium, and their order, may be quite different, and in many such metals they vanish.", "DFT can miss strong correlation in the 5f bands of plutonium, so the real states at the Fermi level may be quite different.", "r²SCAN can give a metal moments that are too large, or that the real one lacks, and can choose the wrong order."], "caution": "The crystal's structure or ground state is in some doubt; see the notes after the results.", "values": {"mean_charges_e": {"Li": 0.91, "Pu": 1.61, "Hf": 2.06, "Se": -1.33}, "mean_basin_volumes_Å3": {"Li": 4.1, "Pu": 21.8, "Hf": 13.8, "Se": 35.0}}, "structure": {"cell": {"a": 7.017, "b": 12.357, "c": 6.844, "beta": 109.54}, "sites": [["Li", "2a", 0, 0, 0], ["Li", "4g", 0, 0.3494, 0], ["Pu", "4h", 0, 0.1682, 0.5], ["Hf", "2d", 0, 0.5, 0.5], ["Se", "4i", 0.2669, 0, 0.7462], ["Se", "8j", 0.2351, 0.3468, 0.7521]], "relaxed_in": "r²SCAN", "starting_structure": "a calculated one from the Alexandria database"}, "ground_state": {"method": "r²SCAN", "program": "our DFT code", "energy_above_hull_meV_per_atom": 31, "magnetic_order": "ferromagnetic", "kind_of_order_is_decided_in_this_method": false}, "notes_on_the_results": {"notes": ["The remaining notes are on the crystal's structure and ground state.", "The magnetic order is undecided, since the lowest states are too close to rank with confidence."]}, "run_times": {"this_property": ["Our DFT code, r²SCAN single point with Bader charges (12 atoms, 384 k-points, spin-polarised): 5.3 min on 16 vCPUs (Intel Xeon)."]}}